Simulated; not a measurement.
{"formula": "C3H7N3O5", "space_group": "C2/c", "property": "refractive index and optical absorption", "method": {"name": "r²SCAN+rVV10 by independent particles, moved to HSE06's gap, without excitons, local fields, phonons or spin–orbit coupling", "program": "dft", "known_error": "In our tests on three crystals of molecules or rare-gas atoms the refractive index was 6 to 9% too high, partly because their relaxed cells are denser than the measured ones."}, "notes": ["Local fields, which are strong in a molecule or a molecular ion, would lower the index most along its bonds, and can halve the birefringence, though they hardly changed a carbonate's.", "The onsets rest on HSE06's gap, which is too narrow in such crystals, and leave out excitons, which lower a real edge and so take back much of that error, or reverse it. In our two tests, that gap lay 0.3 and 0.4 eV above the measured edge of absorption.", "Coordinates of k are in the reciprocal axes of the conventional cell.", "The remaining notes are on the crystal's structure and ground state.", "In a crystal of molecules, the gap in r²SCAN+rVV10 was typically 35 to 45% narrower than by G₀W₀ in our tests."], "structure": {"cell": {"a": 11.787, "b": 6.654, "c": 8.442, "beta": 113.87}, "sites": [["C", "4e", 0, -0.0005, 0.25], ["C", "8f", 0.0753, 0.3121, 0.3993], ["H", "4e", 0, 0.5609, 0.25], ["H", "8f", 0.1298, 0.0226, 0.4978], ["H", "8f", 0.1895, 0.3074, 0.0858], ["H", "8f", 0.2342, 0.3239, 0.7495], ["O", "4e", 0, 0.8158, 0.25], ["O", "8f", 0.141, 0.4061, 0.5295], ["O", "8f", 0.1977, 0.1743, 0.1363], ["N", "4e", 0, 0.4069, 0.25], ["N", "8f", 0.0726, 0.1075, 0.3928]], "relaxed_in": "r²SCAN+rVV10", "starting_structure": "a measured one from the Crystallography Open Database"}, "values": {"refractive_index_at_long_wavelengths": 1.63, "electronic_permittivity": 2.64, "refractive_index_at_589_nm": 1.64, "refractive_index_at_589_nm_by_polarisation": {"at 19° from a": 1.42, "along b": 1.75, "at 43° from c": 1.75}, "birefringence_at_long_wavelengths": 0.312, "birefringence_at_589_nm": 0.33, "abbe_number": 48, "onset_of_direct_absorption_at_1_per_μm_eV": 6.72, "onset_above_band_gap_eV": 0.01, "onset_of_direct_absorption_at_10_per_μm_eV": 6.97, "direct_absorption_at_589_nm_per_μm": 0, "efficiency_of_an_ideal_solar_cell_0.5_μm_thick_by_direct_absorption_percent": 0.0}, "ground_state": {"method": "r²SCAN+rVV10", "program": "dft", "energy_above_hull_meV_per_atom": 24, "magnetic_order": "none"}, "notes_on_the_results": {"notes": ["Every transition is moved up by 1.30 eV, which makes the least direct gap 6.72 eV, as in HSE06. That is also its band gap, to within 0.02 eV.", "The transition across r²SCAN+rVV10's least direct gap, at a point near k = (0.01, 0.49, 0.09), is weak: its Kane energy 2|p|²/m is 0.16 eV, as a mean over polarisations. The first transition at that point whose mean Kane energy is 1 eV or more lies 0.44 eV higher.", "Some polarisation reaches 1 per μm at 6.72 eV, and at 7.05 eV all of them do, a spread of 0.33 eV.", "Up to 14 eV, the mean ε₂, smoothed, has a peak of 6.6 at 7.4 eV.", "The remaining notes are on the crystal's structure and ground state.", "Its volume ends 5% smaller than in the measured structure from which it began. The calculation leaves out thermal and zero-point expansion."]}, "run_times": {"this_property": ["HSE06 single point with band energies (36 atoms, 18 k-points, bands at 5 k-points): 50 s on 16 vCPUs (AMD EPYC).", "r²SCAN+rVV10 single point with independent-particle optics, 2 runs (36 atoms, 60 k-points): 16 s (1 k-point for the optics, 56 empty bands) and 78 s (80 empty bands) on 16 vCPUs.", "Together these used 38 vCPU-minutes."]}}